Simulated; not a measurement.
{"formula": "Sc6NiTe2", "space_group": "P-62m", "property": "phonon-limited electrical resistivity", "method": {"name": "An attempt at harmonic phonons and their coupling to each spin's electrons by linear response in PBEsol, without spin–orbit coupling", "program": "dft", "known_error": "It leaves out magnons and disorder of the spins, and in our tests it gave 0.24 to 0.79 times the measured resistivities of seven magnets that are ordered at 300 K, and Fe's current a polarisation of 21%, against 77% measured in a film (arXiv:2412.20531)."}, "notes": ["It's in PBEsol since the DFT code's linear response in r²SCAN doesn't take magnets."], "caution": "The crystal's structure or ground state is in some doubt; see the notes after the results.", "values": {"resistivity_300K_microohm_cm": null}, "structure": {"cell": {"a": 7.75, "c": 3.747}, "sites": [["Sc", "3f", 0.3918, 0, 0], ["Sc", "3g", 0.7632, 0, 0.5], ["Ni", "1a", 0, 0, 0], ["Te", "2d", "1/3", "2/3", 0.5]], "relaxed_in": "r²SCAN", "starting_structure": "a calculated one from the Materials Project"}, "ground_state": {"method": "r²SCAN", "program": "dft", "energy_above_hull_meV_per_atom": 0, "magnetic_order": "ferromagnetic", "kind_of_order_is_decided_in_this_method": false}, "notes_on_the_results": {"notes": ["No value is given. PBEsol loses its moments, so the response would be of another state than the ground state's. Either state may be the real one.", "The remaining notes are on the crystal's structure and ground state.", "The magnetic order is undecided, since the lowest states are too close to rank with confidence. DFT often gives a metal weak moments that the real one lacks, so this one's may not be real."]}, "run_times": {"this_property": ["PBEsol single point, 3 runs (9 atoms): from 13 s (54 k-points, spin-polarised) to 46 s (686 k-points, spin-polarised) on 4 vCPUs (AMD EPYC), summing to 82 s.", "PBEsol relaxation (9 atoms, 250 k-points, spin-polarised, 7 steps): 22 s on 16 vCPUs (AMD EPYC).", "Together these used 11 vCPU-minutes."]}}